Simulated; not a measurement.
{"formula": "K2S2O7", "space_group": "C2/c", "property": "orbital make-up of the electronic states", "method": {"name": "r²SCAN, with Löwdin's projections of the states", "program": "our DFT code", "known_error": "In our tests on 61 crystals, our DFT code and VASP agreed within 0.05 eV on a centre and 1 point on a share nine times in ten, but another choice of orbitals often changes a share by 10 to 60% of itself, and typically moves a centre by 0.1 eV, or by 0.3 for an early metal's d and 0.7 for a metal's p."}, "notes": ["Our DFT code projects the states on free atoms' orbitals, made orthogonal by Löwdin's method, and our own script averages over energy, so counts and shares are approximate.", "A shell's centre is the mean energy of the middle 80% of its filled states, over all its element's atoms, and its marks are the means around their 10% and 90% points. Its count includes its share of the bonds, so a formally empty shell has one too.", "Energies are from the valence-band top, and states are counted down to −12 eV, or −17 for K 3p. A shell may have gaps between its marks, so its centre is a mean and needn't be a level. Weight in a distant band can pull a mark far out, and the centre too.", "The shares of the highest filled and the lowest empty state are means over any states that are degenerate with them. Those within 0.3 eV can differ, since a flatter band nearby can outweigh that state.", "The remaining notes are on the crystal's structure and ground state.", "The gap in r²SCAN is typically 20 to 30% too narrow, by our tests."], "caution": "Some of these results are doubtful; see the notes after them.", "structure": {"cell": {"a": 12.314, "b": 7.306, "c": 7.285, "beta": 93.42}, "sites": [["K", "8f", 0.147, 0.148, 0.3564], ["S", "8f", 0.1026, 0.3189, 0.8604], ["O", "4e", 0, 0.5757, 0.25], ["O", "8f", 0.057, 0.2113, 0.0046], ["O", "8f", 0.1523, 0.2054, 0.7246], ["O", "8f", 0.1682, 0.473, 0.9229]], "relaxed_in": "r²SCAN", "starting_structure": "a measured one from the Crystallography Open Database"}, "values": {"filled_shells": {"K 3p": {"electrons_per_atom": 6.0, "centre_eV": -10.63, "lower_mark_eV": -10.9, "upper_mark_eV": -10.5}, "S 3p": {"electrons_per_atom": 1.3, "centre_eV": -6.05, "lower_mark_eV": -10.6, "upper_mark_eV": -3.4}, "O 2p": {"electrons_per_atom": 4.9, "centre_eV": -2.64, "lower_mark_eV": -6.6, "upper_mark_eV": -0.3}}, "shares_within_0.3_eV_of_the_valence_band_top_percent": {"O 2p": 99, "the rest": 1}, "shares_within_0.3_eV_of_the_conduction_band_bottom_percent": {"O 2p": 12, "S 3p": 3, "the rest": 85}, "shares_of_the_highest_filled_state_percent": {"O 2p": 99, "the rest": 1}, "shares_of_the_lowest_empty_state_percent": {"O 2p": 10, "S 3p": 2, "the rest": 88}}, "ground_state": {"method": "r²SCAN", "program": "our DFT code", "energy_above_hull_meV_per_atom": 0, "magnetic_order": "none"}, "notes_on_the_results": {"notes": ["What a shell has below the lowest energy that is counted, as in the 2s bands of N, O and F, is left out, so its count can be short. That limit may run through a band here, so the marks and centres of S 3p may depend on it.", "The highest energy at which K 3p holds most of the states is −10.39 eV, and the next band begins 2.25 eV above that.", "The rest of the states lies in shells that aren't named, such as most elements' outer s, or in no orbital, as between the atoms. At the conduction-band bottom it is so large that the named shells are a poor description. Most metals' empty p shells aren't projected on, so their neighbours' counts and shares take in part of that weight."]}, "run_times": {"this_property": ["Our DFT code, r²SCAN single point with density of states (22 atoms, 4×4×4 k-mesh, 648-point k-mesh for the density of states): 32 s on 16 vCPUs (AMD EPYC)."]}}